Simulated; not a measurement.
{"formula": "LiAcHf2N4", "space_group": "Cmcm", "property": "refractive index and optical absorption", "method": {"name": "r²SCAN by independent particles, moved to HSE06's gap, without excitons, local fields, phonons or spin–orbit coupling", "program": "dft", "known_error": "In our tests on 54 crystals with direct gaps over 1.2 eV, it missed the refractive index measured below the gap by 3% on average, while Abbe numbers were about a quarter too high, and absorption near the edge was often only half the measured."}, "notes": ["Coordinates of k are in the reciprocal axes of the conventional cell."], "caution": "Some of these results are doubtful; see the notes after them.", "values": {"refractive_index_at_long_wavelengths": 2.81, "electronic_permittivity": 7.92, "refractive_index_at_589_nm": 3.18, "refractive_index_at_589_nm_by_polarisation": {"along a": 3.55, "along b": 3.06, "along c": 2.91}, "birefringence_at_long_wavelengths": 0.18, "birefringence_at_589_nm": 0.634, "abbe_number": null, "onset_of_direct_absorption_at_1_per_μm_eV": 1.65, "onset_above_band_gap_eV": 0.73, "onset_of_direct_absorption_at_10_per_μm_eV": 2.75, "direct_absorption_at_589_nm_per_μm": 3.7, "efficiency_of_an_ideal_solar_cell_0.5_μm_thick_by_direct_absorption_percent": 13.8}, "structure": {"cell": {"a": 3.335, "b": 10.957, "c": 11.166}, "sites": [["Li", "4c", 0, 0.1657, 0.25], ["Ac", "4c", 0, 0.8964, 0.25], ["Hf", "8f", 0, 0.3643, 0.5573], ["N", "4a", 0, 0, 0], ["N", "4c", 0, 0.5743, 0.25], ["N", "8f", 0, 0.2595, 0.1055]], "relaxed_in": "r²SCAN", "starting_structure": "a calculated one from the Alexandria database"}, "ground_state": {"method": "r²SCAN", "program": "dft", "energy_above_hull_meV_per_atom": 0, "magnetic_order": "none"}, "notes_on_the_results": {"notes": ["Every transition is moved up by 0.54 eV, which makes the least direct gap 1.22 eV, as in HSE06. The band gap in HSE06 is 0.92 eV, and without phonons nothing is absorbed between the two.", "The transition across r²SCAN's least direct gap, at a point near k = (0, 0.92, 0), is forbidden or nearly so: its Kane energy 2|p|²/m is under 0.01 eV. The first transition at that point whose mean Kane energy is 1 eV or more lies 0.94 eV higher.", "Direct absorption that is under 1 per μm, but can still matter in a thick piece, begins at the least direct gap of 1.22 eV.", "Some polarisation reaches 1 per μm at 1.57 eV, and at 1.91 eV all of them do, a spread of 0.34 eV. By axis, it is first reached at 1.91 eV along a, 1.57 eV along b and 1.78 eV along c.", "Up to 8 eV, the mean ε₂, smoothed by 0.1 eV, has a peak of 9.7 at 5.0 eV.", "Light of 589 nm lies above the direct gap, so the index there is the real part of a complex one, which we haven't tested and which can change fast with the wavelength. The mean index rises by 0.0356 from 656 to 486 nm, for an Abbe number of 61.4, which doesn't count, since the crystal absorbs at or near those wavelengths.", "Sunlight (AM1.5G) offers 52.0 mA/cm² above the band gap of 0.92 eV, of which a film 500 nm thick on a mirror, with no reflection at its front, absorbs 24.4 by direct transitions. With only the radiative loss of a perfect absorber with that gap, a film's efficiency would be 13.8%.", "The onsets share the error of HSE06's gap. In our tests on 27 semiconductors to which it gave under 1 eV, HSE06 missed the measured gap by 0.2 eV on average.", "The remaining notes are on the crystal's structure and ground state.", "In r²SCAN, a gap as narrow as this crystal's is often half the real one, or less."]}, "run_times": {"this_property": ["HSE06 single point with band energies (16 atoms, 96 k-points, bands at 2 k-points): 58 s on 32 vCPUs (Intel Xeon).", "r²SCAN single point with independent-particle optics, 2 runs (16 atoms, 192 k-points): 85 s (1 k-point for the optics, 65 empty bands) and 37 min (90 empty bands, k·p interpolation between the k-points) on 4 vCPUs (Intel Xeon).", "Together these used 3.1 vCPU-hours."]}}